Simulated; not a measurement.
{"formula": "La3Mg4Al2", "space_group": "C2/m", "property": "optical response and colour of a metal", "method": {"name": "r²SCAN", "program": "dft", "known_error": "In our tests on 21 metals, its reflectance near 633 nm missed the measured one by 4 percentage points in the median, but by 19 to 28 in copper, TiN and AuAl₂, and in an earlier test by 38 in VN."}, "notes": ["The spectrum is that of independent particles, without local fields or spin–orbit coupling. The free electrons' damping isn't calculated, but taken as 0.1 eV. The transitions between bands are smeared by 0.1 eV, and their lifetimes, which would smooth peaks and dips, are left out.", "A reflectance is a flat surface's at normal incidence, and the colour is that of its mirror reflection in daylight. They and ε are means over polarisations. The film is free-standing and has that mean ε, and the sunlight is AM1.5G. The sphere is far smaller than the wavelength, and a value for a range is a mean over photon energy.", "r²SCAN misplaces the f levels of La, so the transitions from or to them are unreliable.", "The lowest plasmon is taken as the first energy at which ε₁ rises through zero with an ε₂ under 2, or under 5 if that zero is sharp. The strongest peak of energy loss can lie far higher. Over 8 eV ε₁ often grazes zero, so the plasmon can be many eV wide, and another zero could have counted. Its energy hasn't been tested against measurement."], "values": {"unscreened_plasma_energy_of_free_electrons_eV": 2.66, "least_unscreened_plasma_energy_over_polarisations_eV": 2.19, "polarisation_of_plasmon_and_onset": "in the direction in which the crystal conducts best", "lowest_plasmon_eV": 11.28, "interband_onset_eV": null, "reflectance_percent": {"450 nm": 58, "550 nm": 62, "633 nm": 61, "650 nm": 61}, "permittivity_at_633_nm": {"ε1": -5.6, "ε2": 23}, "interband_ε2": {"0.5 eV": 77, "0.75 eV": 41, "1 eV": 34, "1.25 eV": 25, "1.5 eV": 23, "2 eV": 22, "3 eV": 8.8, "5 eV": 5.4}, "plasmonic_quality_−ε1/ε2_at_633_nm": 0.24, "colour_CIELAB": {"L*": 83, "a*": -2, "b*": 3, "C*": 4}, "sunlight_absorbed_by_an_opaque_piece_percent": 39, "daylight_through_a_10_nm_film_percent": 23, "width_of_hyperbolic_range_eV": 0.0, "absorption_of_a_small_sphere_in_water_um2_per_um3": {"400 to 700 nm": 20, "700 to 1350 nm": 5.4}, "mean_interband_ε2_from_800_to_2500_nm": 36}, "structure": {"cell": {"a": 11.333, "b": 4.86, "c": 9.925, "beta": 115.12}, "sites": [["La", "2a", 0, 0, 0], ["La", "4i", 0.486, 0, 0.7017], ["Mg", "4i", 0.1426, 0, 0.5545], ["Mg", "4i", 0.2595, 0, 0.8903], ["Al", "4i", 0.2344, 0, 0.3234]], "relaxed_in": "r²SCAN", "starting_structure": "a calculated one from the Alexandria database"}, "ground_state": {"method": "r²SCAN", "program": "dft", "energy_above_hull_meV_per_atom": 102, "magnetic_order": "none"}, "notes_on_the_results": {"notes": ["The free electrons' plasma energy is 2.66 eV (2.9 along b, 2.8 at 3° from c and 2.2 nearly perpendicular to the bc plane). The plasmon is given for light polarised in the direction in which the crystal conducts best. That polarisation's ε₁ first rises through zero at 1.27 eV, but with an ε₂ of 22 that is too damped to count as a plasmon. The lowest zero that is sharp, or has little loss, is the plasmon at 11.28 eV.", "For light polarised in the direction in which the crystal conducts best, the ε₂ of the transitions between bands is already over 1 at 0.3 eV, the lowest energy that is looked at, so no onset is given. A clear window, in which it stays under 1 just above the plasmon, is looked for only where the plasmon lies under 5 eV.", "At 633 nm, depending on the polarisation, the reflectance runs from 57 to 64%, a contrast of 8 points by the unrounded values.", "The absorption of a small sphere of it in water has no strong, clear peak between 0.5 and 5 eV, but rises to 96 μm² per μm³ by 5 eV. The sphere's plasmon needs ε₁ near −3.5 and a small ε₂.", "From 1.28 eV to 1.86 eV, ε₁ is negative for one polarisation and positive for another, and that is the widest of several such stretches. But to count as hyperbolic it has to be larger in size than ε₂ in both, and no such range is 0.05 eV wide. Within that stretch it comes nearest at 1.60 eV, where ε is −4.7 + 25i at 4° from c and 3.8 + 21i along b."]}, "run_times": {"this_property": ["r²SCAN single point with independent-particle optics (9 atoms, 240 k-points, 120-point k-mesh for the optics, 145 bands, k·p interpolation between the k-points): 99 s on 4 vCPUs (Intel Xeon)."]}}